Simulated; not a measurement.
{"formula": "BP", "space_group": "F-43m", "property": "a dopant's or impurity's charge states, levels and formation energy", "of": {"defect": "interstitial Ti"}, "series": ["Guests between the atoms in BP (F-43m)", "Ti between the atoms in different crystals"], "results": {"r²SCAN": {"method": {"name": "r²SCAN supercell at one k-point, searched from several starting structures in PBEsol, corrected for its size, and set against HSE06's band edges, with the energies of the states that are stable or nearly so from a larger supercell of 128 atoms at four k-points", "program": "VASP 6.6.1 for the supercells and the alignment of the band edges, and our DFT code for the host's permittivities, gap in HSE06 and competing phases, with our own scripts for the search, the relaxations and the size correction", "known_error": "As it's run here, against 10 measured levels of interstitials (all in Si or Ge), this method was 0.08 eV off on average, or 7% of the gap (18% at worst), where guessing mid-gap is 27% off. Any that it didn't find in the gap (2) count as at its edge. That passed our mark. The tests of the method as it's run here weren't blind: the calculation, and our rules for which values count, were refined after results on those cases had been seen, though nothing was fitted to them. Formation energies were checked only for 8 interstitial 3d metals in Si, and were 0.43 eV (16%) from measured ones on average, and mostly too low.", "formation_energies": "They are VASP's, all lowered by 0.11 eV, which is our DFT code's difference from it on single points at a charge of +1, each with its own elements. That is because VASP's PAW files here are lighter."}, "values": {"host_band_gap_in_HSE06_eV": 1.96, "stable_charges": [2, 1, 0, -1], "transition_levels": [{"charges": "+2/+1", "above_valence_band_eV": 0.42, "below_conduction_band_eV": 1.54}, {"charges": "+1/0", "above_valence_band_eV": 1.35, "below_conduction_band_eV": 0.61}, {"charges": "0/-1", "above_valence_band_eV": 1.74, "below_conduction_band_eV": 0.22}], "formation_energy_with_fermi_level_at_valence_band_top_eV": {"+3": 5.52, "+2": 5.19, "+1": 5.61, "0": 6.96, "-1": 8.71, "-2": 11.28}, "formation_energy_with_fermi_level_in_mid_gap_eV": 6.59, "growth_for_these_energies": {"favours_the_defect": "most", "chemical_potentials_from_elements_at_0_K_eV": {"Ti": -2.24}, "in_equilibrium_with": ["solid TiB₂ from the Materials Project", "solid TiP from the Materials Project"]}, "unpaired_electrons": {"+2": 2, "+1": null, "0": null, "-1": 1}}, "bader_charges": {"method": "Bader's partition of r²SCAN's density in our DFT code, on VASP's structures and spins, in units of e. They are usually much smaller than formal charges.", "by_the_cell's_charge": {"+2": {"guest": 1.29, "nearest_neighbours": [{"element": "B", "count": 4, "mean_charge": 0.2, "in_the_perfect_crystal": 0.67}, {"element": "P", "count": 6, "mean_charge": -0.74, "in_the_perfect_crystal": -0.67}]}, "+1": {"guest": 1.18, "nearest_neighbours": [{"element": "B", "count": 4, "mean_charge": 0.25, "in_the_perfect_crystal": 0.67}, {"element": "P", "count": 6, "mean_charge": -0.75, "in_the_perfect_crystal": -0.67}]}, "0": {"guest": 1.11, "nearest_neighbours": [{"element": "B", "count": 4, "mean_charge": 0.26, "in_the_perfect_crystal": 0.67}, {"element": "P", "count": 6, "mean_charge": -0.75, "in_the_perfect_crystal": -0.67}]}, "−1": {"guest": 1.05, "nearest_neighbours": [{"element": "B", "count": 4, "mean_charge": 0.28, "in_the_perfect_crystal": 0.67}, {"element": "P", "count": 6, "mean_charge": -0.75, "in_the_perfect_crystal": -0.67}]}}}, "second_code": {"method": "Our DFT code repeated the stable states in r²SCAN as single points on VASP's structures and spins, with its own PAW files and its own energies of the elements. It then searched each for a lower electronic state, with the spin free and the atoms held. The structures, the band edges, any change in a larger supercell and any hydrogen-like estimate are taken from the first calculation, so those aren't checked.", "levels_above_valence_band": {"(+2/+1)": {"VASP_eV": 0.42, "dft_eV": 0.43, "difference_as_percent_of_the_gap": 0.1}, "(+1/0)": {"VASP_eV": 1.35, "dft_eV": 1.33, "difference_as_percent_of_the_gap": -1.1}, "(0/−1)": {"VASP_eV": 1.74, "dft_eV": 1.71, "difference_as_percent_of_the_gap": -1.7}}, "formation_energy_from_the_elements_in_mid_gap": {"VASP_eV": 4.46, "dft_eV": 4.35, "difference_as_percent": -2.5}, "search_by_charge": {"+2": "It found no state more than 0.05 eV lower.", "+1": "It found no state more than 0.05 eV lower.", "0": "It found no state more than 0.05 eV lower.", "−1": "It found no state more than 0.05 eV lower."}}, "g0w0": {"method": "Our DFT code ran G₀W₀ from r²SCAN, without spin–orbit coupling, on the host's own cell, with a k-mesh of 5×5×5, and on the defect's closed shells, with the supercell's 54 sites and one k-point. A closed shell's quasiparticle gives the level with the atoms held, and our own code corrects that for the cell's size, taking its charge as a point. VASP's energy of the relaxation that follows is added where an electron leaves, and subtracted where one arrives. A level that takes several electrons at once is the mean of its steps. These levels weren't converged in the cell's size or checked against measurements, and a d or f level can depend strongly on the functional from which G₀W₀ starts.", "host's_gap_eV": 2.15, "levels": {"(0/−1)": {"r²SCAN's_level_as_percent_of_HSE06's_gap": 89, "G₀W₀'s_level_above_its_valence_band_eV": 1.77, "as_percent_of_its_gap": 82, "steps": [{"from_charge": 0, "to_charge": -1, "G₀W₀'s_level_with_the_atoms_held_eV": 2.04, "r²SCAN's_relaxation_energy_eV": 0.07, "change_in_a_larger_supercell_eV": -0.2}]}}}}, "HSE06": {"method": {"name": "HSE06 supercell at one k-point, with the atoms relaxed from where r²SCAN left them after a search in PBEsol, and corrected for its size, with r²SCAN's changes of energy in a larger supercell of 128 atoms at four k-points", "program": "Our DFT code, after the semilocal runs in VASP 6.6.1, with our own scripts for the search, the relaxations and the size correction", "known_error": "As it's run here, against 9 measured levels of interstitials (all in Si or Ge), this method was 0.13 eV off on average, or 12% of the gap (28% at worst), where guessing mid-gap is 26% off. Any that it didn't find in the gap (2) count as at its edge. That missed our pass mark, since it lacked over a fifth of the levels. It gave no value for 1 more. The tests of the method as it's run here weren't blind: the calculation, and our rules for which values count, were refined after results on those cases had been seen, though nothing was fitted to them."}, "values": {"host_band_gap_eV": 1.96, "stable_charges": [2, 1, 0, -1], "transition_levels": [{"charges": "+2/+1", "above_valence_band_eV": 0.37, "below_conduction_band_eV": 1.6}, {"charges": "+1/0", "above_valence_band_eV": 1.35, "below_conduction_band_eV": 0.61}, {"charges": "0/-1", "above_valence_band_eV": 1.75, "below_conduction_band_eV": 0.21}], "capture_of_a_carrier": {"check_of_the_relaxation_energy": {"method": "r²SCAN in VASP, on its own structures, corrected for each cell's size", "in_the_first_supercell_at_one_k_point_eV": 0.08, "in_128_atoms_with_four_k_points_eV": 0.08}, "charge_before": 2, "captures": "electron", "zero_phonon_line_eV": 1.6, "relaxation_energy_eV": 0.09, "mean_phonon_energy_meV": 64, "huang_rhys_factor": 1.3, "classical_barrier_to_nonradiative_capture_eV": 6.63, "emission_peak_if_radiative_eV": 1.51, "emission_width_at_300_K_eV": 0.19}}}, "DD-RSH-CAM": {"method": {"name": "DD-RSH-CAM supercell at one k-point, with the atoms relaxed from where r²SCAN left them after a search in PBEsol, and corrected for its size, with r²SCAN's changes of energy in a larger supercell of 128 atoms at four k-points", "program": "Our DFT code, after the semilocal runs in VASP 6.6.1, with our own scripts for the search, the relaxations and the size correction", "known_error": "As it's run here, against 9 measured levels of interstitials (all in Si or Ge), this method was 0.23 eV off on average, or 20% of the gap (54% at worst), and mostly too high, where guessing mid-gap is 26% off. Any that it didn't find in the gap (2) count as at its edge. That missed our pass mark, since it lacked over a fifth of the levels. It gave no value for 1 more. The tests of the method as it's run here weren't blind: the calculation, and our rules for which values count, were refined after results on those cases had been seen, though nothing was fitted to them."}, "values": {"host_band_gap_eV": 1.95, "stable_charges": [2, 1, 0, -1], "transition_levels": [{"charges": "+2/+1", "above_valence_band_eV": 0.38, "below_conduction_band_eV": 1.57}, {"charges": "+1/0", "above_valence_band_eV": 1.35, "below_conduction_band_eV": 0.6}, {"charges": "0/-1", "above_valence_band_eV": 1.71, "below_conduction_band_eV": 0.24}], "capture_of_a_carrier": {"check_of_the_relaxation_energy": {"method": "r²SCAN in VASP, on its own structures, corrected for each cell's size", "in_the_first_supercell_at_one_k_point_eV": 0.08, "in_128_atoms_with_four_k_points_eV": 0.08}, "charge_before": 2, "captures": "electron", "zero_phonon_line_eV": 1.57, "relaxation_energy_eV": 0.08, "mean_phonon_energy_meV": null, "huang_rhys_factor": null, "classical_barrier_to_nonradiative_capture_eV": null, "emission_peak_if_radiative_eV": 1.5, "emission_width_at_300_K_eV": 0.15}}}}, "formation_energy_from_the_elements_in_mid_gap": {"about": "The guest comes from its element at 0 K, and any atom that it replaces returns to its own, so no compound limits their chemical potentials. The Fermi level is in the middle of HSE06's gap, and each method has its own lowest charge there. The elements have r²SCAN's structures and magnetic orders in each method, but for weak moments and moves worth under 0.05 eV, and any change that r²SCAN found in a larger supercell is added in each. Unless it's noted otherwise, the r²SCAN and rev-vdW-DF2 values are VASP's, shifted by our DFT code's difference from it on single points in r²SCAN. The HSE06 value comes from the same code and supercells as its levels, with no dispersion forces. The rev-vdW-DF2 value comes from single points in VASP on r²SCAN's structures and spins, at each charge within 0.5 eV of the lowest in r²SCAN. HSE06's and rev-vdW-DF2's formation energies haven't been checked against measurements. HSE06's value rests on elemental Ti, and a hybrid is poorly suited to a metal with partly filled d bands.", "r²SCAN": {"program": "VASP, shifted towards our DFT code", "charge": 1, "energy_eV": 4.35}, "HSE06": {"program": "our DFT code", "charge": 1, "energy_eV": 4.24, "by_charge_with_fermi_level_at_valence_band_top_eV": {"+2": 2.9, "+1": 3.26, "0": 4.62, "−1": 6.37}}, "rev-vdW-DF2": {"program": "VASP, shifted towards our DFT code", "charge": 1, "energy_eV": 4.38}, "agreement": {"on_the_sign": "they agree", "spread_eV": 0.14, "spread_as_percent_of_the_mean_size": 3}}, "explaining_quantities": {"about": "These are for the first supercell, and the charges that came out stable, except those whose energy is only an estimate. Each functional relaxes from the last one's structure, and stops once it's predicted to gain under 8 meV more (16 in r²SCAN, after its first step), so distances may be a few hundredths of an Å off its own minimum, or still the last one's. One k-point can split bonds that should be equal, by as much as 6% for a soft centre in a narrow gap, and so a splitting of that size doesn't show a real distortion. A guest's move off its site may be false too. Orbitals are Kohn–Sham ones at the supercell's one k-point, which misses the band edges, and count from that functional's own valence-band top with no correction for the cell's charge, so they aren't transition levels. The nearest atoms needn't all be bonded.", "host_band_edges_on_r²SCAN's_structure_with_the_mean_potentials_aligned": {"r²SCAN": {"valence_band_top_eV": 0.0, "conduction_band_bottom_eV": 1.44}, "HSE06": {"valence_band_top_eV": -0.38, "conduction_band_bottom_eV": 1.58}}, "host_static_permittivity_in_r²SCAN_principal_values": [8.8, 8.8, 8.8], "r²SCAN": {"moments_and_shares": "within VASP's atomic spheres", "by_charge": {"+2": {"no_atom_moved_in_this_functional": true, "nearest_atoms_Å": {"B": [2.06, 2.06, 2.09, 2.09], "P": [2.37, 2.4, 2.4, 2.4, 2.4, 2.42]}, "largest_move_of_a_host_atom_Å": 0.15, "the_cell's_moment_μB": 2, "moment_on_the_guest_μB": 0.89, "highest_filled_orbital": {"eV": 0.32, "percent_on_the_guest": 51}, "lowest_empty_orbital": {"eV": 0.8, "percent_on_the_guest": 50}}, "+1": {"is_settled": false, "no_atom_moved_in_this_functional": true, "nearest_atoms_Å": {"B": [2.07, 2.07, 2.08, 2.08], "P": [2.39, 2.39, 2.39, 2.39, 2.4, 2.4]}, "largest_move_of_a_host_atom_Å": 0.13, "the_cell's_moment_μB": 3, "moment_on_the_guest_μB": 1.2, "highest_filled_orbital": {"eV": 0.68, "percent_on_the_guest": 49}, "lowest_empty_orbital": {"eV": 1.28, "percent_on_the_guest": 46}}, "0": {"is_settled": false, "no_atom_moved_in_this_functional": true, "nearest_atoms_Å": {"B": [2.01, 2.02, 2.12, 2.14], "P": [2.33, 2.38, 2.39, 2.4, 2.4, 2.42]}, "largest_move_of_a_host_atom_Å": 0.18, "the_cell's_moment_μB": 0, "highest_filled_orbital": {"eV": 0.93, "percent_on_the_guest": 47}, "lowest_empty_orbital": {"eV": 1.43, "percent_on_the_guest": 46}}, "-1": {"no_atom_moved_in_this_functional": true, "nearest_atoms_Å": {"B": [2.02, 2.03, 2.1, 2.12], "P": [2.36, 2.38, 2.39, 2.39, 2.39, 2.39]}, "largest_move_of_a_host_atom_Å": 0.14, "the_cell's_moment_μB": 1, "moment_on_the_guest_μB": 0.36, "highest_filled_orbital": {"eV": 1.27, "percent_on_the_guest": 47}, "lowest_empty_orbital": {"eV": 1.7, "percent_on_the_guest": 41}}}}, "HSE06": {"moments_and_shares": "Hirshfeld's and Voronoi's, in our DFT code", "by_charge": {"+2": {"no_atom_moved_in_this_functional": true, "nearest_atoms_Å": {"B": [2.06, 2.06, 2.09, 2.09], "P": [2.37, 2.4, 2.4, 2.4, 2.4, 2.42]}, "largest_move_of_a_host_atom_Å": 0.15, "the_cell's_moment_μB": 2, "moment_on_the_guest_μB": 0.87, "highest_filled_orbital": {"eV": 0.28, "percent_on_the_guest": 30}, "lowest_empty_orbital": {"eV": 1.42, "percent_on_the_guest": 27}}, "+1": {"no_atom_moved_in_this_functional": true, "nearest_atoms_Å": {"B": [2.07, 2.07, 2.08, 2.08], "P": [2.39, 2.39, 2.39, 2.39, 2.4, 2.4]}, "largest_move_of_a_host_atom_Å": 0.13, "the_cell's_moment_μB": 3, "moment_on_the_guest_μB": 1.17, "highest_filled_orbital": {"eV": 0.72, "percent_on_the_guest": 29}, "lowest_empty_orbital": {"eV": 1.91, "percent_on_the_guest": 18}}, "0": {"nearest_atoms_Å": {"B": [2.0, 2.01, 2.13, 2.15], "P": [2.32, 2.37, 2.38, 2.4, 2.41, 2.42]}, "largest_move_of_a_host_atom_Å": 0.18, "the_cell's_moment_μB": 0, "highest_filled_orbital": {"eV": 1.0, "percent_on_the_guest": 24}, "lowest_empty_orbital": {"eV": 2.08, "percent_on_the_guest": 20}}, "-1": {"nearest_atoms_Å": {"B": [2.01, 2.01, 2.1, 2.12], "P": [2.36, 2.37, 2.38, 2.38, 2.39, 2.39]}, "largest_move_of_a_host_atom_Å": 0.15, "the_cell's_moment_μB": 1, "moment_on_the_guest_μB": 0.34, "highest_filled_orbital": {"eV": 1.38, "percent_on_the_guest": 25}, "lowest_empty_orbital": {"eV": 2.3, "percent_on_the_guest": 16}}}}, "DD-RSH-CAM": {"moments_and_shares": "Hirshfeld's and Voronoi's, in our DFT code", "by_charge": {"+2": {"nearest_atoms_Å": {"B": [2.06, 2.06, 2.1, 2.1], "P": [2.37, 2.4, 2.4, 2.4, 2.4, 2.42]}, "largest_move_of_a_host_atom_Å": 0.15, "the_cell's_moment_μB": 2, "moment_on_the_guest_μB": 0.87, "highest_filled_orbital": {"eV": 0.2, "percent_on_the_guest": 29}, "lowest_empty_orbital": {"eV": 1.5, "percent_on_the_guest": 25}}, "+1": {"no_atom_moved_in_this_functional": true, "nearest_atoms_Å": {"B": [2.07, 2.07, 2.08, 2.08], "P": [2.39, 2.39, 2.39, 2.39, 2.4, 2.4]}, "largest_move_of_a_host_atom_Å": 0.13, "the_cell's_moment_μB": 3, "moment_on_the_guest_μB": 1.15, "highest_filled_orbital": {"eV": 0.65, "percent_on_the_guest": 27}, "lowest_empty_orbital": {"eV": 1.95, "percent_on_the_guest": 16}}, "0": {"nearest_atoms_Å": {"B": [2.0, 2.01, 2.13, 2.15], "P": [2.32, 2.37, 2.38, 2.4, 2.41, 2.42]}, "largest_move_of_a_host_atom_Å": 0.18, "the_cell's_moment_μB": 0, "highest_filled_orbital": {"eV": 0.94, "percent_on_the_guest": 22}, "lowest_empty_orbital": {"eV": 2.11, "percent_on_the_guest": 19}}, "-1": {"nearest_atoms_Å": {"B": [2.01, 2.02, 2.1, 2.11], "P": [2.37, 2.37, 2.38, 2.38, 2.39, 2.39]}, "largest_move_of_a_host_atom_Å": 0.15, "the_cell's_moment_μB": 1, "moment_on_the_guest_μB": 0.34, "highest_filled_orbital": {"eV": 1.28, "percent_on_the_guest": 24}, "lowest_empty_orbital": {"eV": 2.3, "percent_on_the_guest": 15}}}}}, "structure": {"host": {"relaxed_in": "r²SCAN", "relaxed_by": "our DFT code", "cell": {"a": 4.536}, "sites": [["B", "4a", 0, 0, 0], ["P", "4c", 0.25, 0.25, 0.25]], "starting_structure": "a measured one from the Crystallography Open Database"}, "defect_in_r²SCAN": {"supercell_vectors_Å": [[-6.804, 0.0, 6.804], [0.0, 6.804, 6.804], [-6.804, 6.804, 0.0]], "the_16_nearest_atoms_from_the_guest_by_charge_Å": {"+2": [["B", 1.18, -1.17, -1.21], ["B", -1.18, 1.17, -1.21], ["B", 1.23, 1.22, 1.17], ["B", -1.23, -1.22, 1.17], ["P", 0.0, 0.0, 2.37], ["P", -0.02, -2.4, 0.01], ["P", 0.02, 2.4, 0.01], ["P", -2.4, -0.02, 0.01], ["P", 2.4, 0.02, 0.01], ["P", 0.0, 0.0, -2.42], ["B", 1.15, -1.15, 3.42], ["B", -1.15, 1.15, 3.42], ["B", 1.15, -3.42, 1.15], ["B", -1.16, 3.42, 1.15], ["B", -1.16, -3.43, -1.15], ["B", 3.42, -1.15, 1.16]], "+1, not settled": [["B", -1.19, 1.19, -1.2], ["B", 1.19, -1.19, -1.2], ["B", -1.2, -1.2, 1.2], ["B", 1.2, 1.2, 1.2], ["P", -2.39, 0.0, 0.0], ["P", 2.39, 0.0, 0.0], ["P", 0.0, -2.39, 0.0], ["P", 0.0, 2.39, 0.0], ["P", 0.0, 0.0, -2.4], ["P", 0.0, 0.0, 2.4], ["B", 1.15, 1.15, -3.42], ["B", -1.15, -1.15, -3.42], ["B", -3.42, -1.15, -1.14], ["B", 3.42, 1.15, -1.14], ["B", -1.15, -3.43, -1.14], ["B", -3.42, 1.15, 1.16]], "0, not settled": [["B", 1.15, -1.13, -1.19], ["B", -1.19, 1.11, -1.19], ["B", -1.26, -1.25, 1.17], ["B", 1.26, 1.24, 1.21], ["P", 0.01, 0.01, 2.33], ["P", 0.07, 2.38, 0.05], ["P", 2.39, 0.06, 0.05], ["P", -0.08, -2.4, 0.04], ["P", -2.4, -0.05, 0.03], ["P", -0.01, 0.0, -2.42], ["B", -1.14, 3.41, 1.15], ["B", 1.15, 1.15, -3.41], ["B", -1.15, 1.13, 3.42], ["B", 1.16, 3.42, -1.12], ["B", 1.14, -1.13, 3.42], ["B", 1.14, -3.42, 1.16]], "-1": [["B", 1.18, -1.15, -1.18], ["B", -1.19, 1.13, -1.18], ["B", -1.22, -1.22, 1.19], ["B", 1.23, 1.22, 1.22], ["P", 0.01, 0.01, 2.36], ["P", 0.06, 2.38, 0.04], ["P", -0.05, -2.39, 0.03], ["P", 2.39, 0.04, 0.02], ["P", -2.39, -0.03, 0.01], ["P", 0.0, 0.0, -2.39], ["B", -1.15, -1.15, -3.4], ["B", 1.15, 1.15, -3.4], ["B", 1.16, 3.42, -1.12], ["B", -1.14, 3.41, 1.16], ["B", -1.15, -3.42, -1.13], ["B", 1.14, -3.41, 1.16]]}}}, "notes": {"on all the methods": ["Charges from +4 to −2 were calculated, in a supercell of 54 atoms whose images lie 9.6 Å apart. There, at one mean-value k-point, away from Γ, VASP relaxed 82 defect structures with PBEsol, and then, with r²SCAN, the best at each charge that the defect held. A relaxation stops, often at its first step in the second functional, once it is predicted to gain under 4 meV more in the first or 8 meV in the second (16 after its first step), and that gain is counted. One that runs out of steps may have up to 50 meV left. The size correction (after Kumagai and Oba) uses a static permittivity of 8.8. Of the structures in PBEsol, 60 began from random places, at charges of +3, +2, +1, 0 and −1. Where PBEsol left other forms near the best there, the lowest few were relaxed in r²SCAN too. That stage found no clearly lower state that is counted.", "Only its likeliest places and some random ones were calculated, so a lower one may have been missed.", "A guest that takes a host atom's site, and leaves that atom between the others, can count as this defect too, but the search often misses such forms. The values aren't compared with those of the two as separate defects, which may cost less.", "Only the nearest neighbours are listed, so longer bonds may be left out.", "Every value leaves out spin–orbit coupling, which in r²SCAN hardly changes the host's gap.", "The host was relaxed with its symmetry kept. On a coarser k-mesh that both codes took, VASP's gap with the supercell's PAW files differs from our DFT code's in HSE06 by −0.009 eV (−0.5%), and in DD-RSH-CAM by +0.012 eV (+0.6%).", "DD-RSH-CAM's share of exact exchange comes from the electronic permittivity in r²SCAN, and wasn't made self-consistent. Fitted to the screening in the random-phase approximation on r²SCAN's bands, its inverse range is 1.42 Å⁻¹.", "The search can still miss a lower structure. In 91 settled defects of a random sample, twelve further random starting structures at each charge that they held lowered the least energy at some Fermi level by over 0.1 eV in 11, in r²SCAN's first supercell. The median of those falls was 0.4 eV (17% of the gap), and the largest 1.9 eV. Counting unstable charges too, 27 of 424 states fell by over 0.1 eV. This record's values include no such further random structures.", "To scale any error here, 0.1 eV is 5.1% of this crystal's gap in HSE06. The tests and other runs of ours that the methods' notes cite mostly used earlier builds of the programs."], "on r²SCAN": ["Aligned by the mean electrostatic potential, HSE06's valence-band top lies 0.38 eV below r²SCAN's, and its conduction-band bottom 0.14 eV above r²SCAN's, whose gap is 1.44 eV with the supercell's settings. Unless it is said below, a deep level stays put while those edges move, so its depth changes by that edge's shift.", "With r²SCAN, VASP also relaxed the states that are stable or nearly so in a larger supercell, of 128 atoms whose images lie 12.8 Å apart, and corrected them likewise. That changed their energies by −0.13 eV at +2, −0.18 eV at +1, −0.12 eV at 0 and −0.32 eV at −1. In that cell they and the perfect crystal were last relaxed with four k-points in place of one, which by itself changed their energies by up to 0.10 eV. The results include those changes, while the structures and the relaxation that follows a capture are the first cell's. Any other charge takes the change of the nearest one that was repeated. Counting from the valence-band top, the first cell alone gave (+2/+1) at 0.47 eV; (+1/0) at 1.29 eV; (0/−1) at 1.95 eV. A still larger cell might move (0/−1) and the formation energy by up to as much again, either way.", "At a charge of +2, with two unpaired electrons and 65% of the atoms' spin on one Ti, it has 4 B at 2.06 to 2.09 Å and 6 P at 2.37 to 2.42 Å. At a charge of +1, with three unpaired electrons and 64% of the atoms' spin on one Ti, it has 4 B at 2.07 Å and 6 P at 2.39 Å. At a charge of 0, it has 4 B at 2.01 to 2.14 Å and 6 P at 2.33 to 2.42 Å. At a charge of −1, with one unpaired electron and 56% of the atoms' spin on one Ti, it has 4 B at 2.02 to 2.12 Å and 6 P at 2.36 to 2.39 Å.", "From its element at 0 K, whatever else that would form, it costs 2.24 eV less.", "By the forces that set off that motion, the phonons' mean energy is 65 meV, and so the Huang–Rhys factor is 1.2. That makes the band 0.17 eV wide at half its height in the cold, and 0.18 eV at 300 K. The two states' parabolas cross 6.9 eV up, which is the classical barrier to capture without light. Any error in HSE06's gap passes into these energies. Stiff modes rule the phonons' mean energy, so the Huang–Rhys factor is a lower bound. This isn't the light of a transition within Ti's own d or f shells, which wasn't calculated. In our tests of an earlier version of this method in GaN, emission peaks were 0.15 to 0.9 eV too low, or 4 to 26% of its gap.", "Where Ti has a partly filled d or f shell, its levels are less sure, since r²SCAN misplaces such a shell. The spin isn't settled, since in the first supercell, with one unpaired electron the charge of +1 lies only about 0.11 eV higher than with three; and with two unpaired electrons the charge of 0 lies only about 0.05 eV higher than with none.", "With the Fermi level at the valence-band top, the formation energy is 6.55 eV at a charge of +4. By these runs that charge is never stable, and in a larger cell the defect may not keep it.", "The size correction reaches 2.8 eV in the first supercell, so the energy at a charge of +3 is less sure.", "The chemical potentials rest on energies at 0 K in r²SCAN, by our DFT code, of the elements, the host and any competing phases, each relaxed within its symmetry and searched for lower magnetic states in small cells. Those phases were picked from lists of known and predicted crystals by earlier calculations and learned potentials' estimates, so one may have been missed. Unmeasured cells that seem to be only the host with a little of the guest weren't counted."], "on HSE06": ["Our DFT code then relaxed the perfect cell and nine of the defect's structures in HSE06, on the same lattice. The perfect cell's atoms hardly moved. The valence-band top is the perfect cell's highest level, moved by HSE06's step from its k-point to the true top, and the gap of 2.0 eV is HSE06's by our DFT code.", "At each structure's end our DFT code searched for a lower electronic state, with the net spin free. The atoms were held in that search, so it can miss a state that is lower only once they have moved. For the states that count it found none more than 0.03 eV lower.", "With r²SCAN, VASP also relaxed the states that are stable or nearly so in a larger supercell, of 128 atoms whose images lie 12.8 Å apart, and corrected them likewise. That changed their energies by −0.13 eV at +2, −0.18 eV at +1, −0.12 eV at 0 and −0.32 eV at −1. In that cell they and the perfect crystal were last relaxed with four k-points in place of one, which by itself changed their energies by up to 0.10 eV. HSE06 wasn't run in that cell, and its energies at those charges are given the same changes. A still larger cell might move a level by up to as much again, either way. Any other charge takes the change of the nearest one that was repeated.", "As the Fermi level rises through the gap, the defect's charge goes from +2 to +1, then 0, then −1. (+2/+1) lies 0.37 eV above the valence-band top and 1.60 eV below the conduction-band bottom. (+1/0) lies 1.35 eV above the valence-band top and 0.61 eV below the conduction-band bottom. (0/−1) lies 1.75 eV above the valence-band top and 0.21 eV below the conduction-band bottom.", "Counting from the valence-band top, the study from r²SCAN's energies, in the same gap, has (+2/+1) at 0.42 eV; (+1/0) at 1.35 eV; (0/−1) at 1.74 eV.", "At a charge of +2, with two unpaired electrons and 44% of the atoms' spin on one Ti, it has 4 B at 2.06 to 2.09 Å and 6 P at 2.37 to 2.42 Å. At a charge of +1, with three unpaired electrons and 39% of the atoms' spin on one Ti, it has 4 B at 2.07 Å and 6 P at 2.39 Å. At a charge of 0, it has 4 B at 2.00 to 2.15 Å and 6 P at 2.32 to 2.42 Å. At a charge of −1, with one unpaired electron and 34% of the atoms' spin on one Ti, it has 4 B at 2.01 to 2.12 Å and 6 P at 2.36 to 2.39 Å.", "The defect's own relaxation in HSE06 gained 0.00 eV at +4, 0.00 eV at +3, 0.00 eV at +2, 0.00 eV at +1, 0.01 eV at 0, 0.01 eV at −1 and 0.01 eV at −2.", "At a charge of +2 the defect can capture an electron from the conduction-band bottom, which frees 1.60 eV. The atoms then move, by 0.5 amu^½ Å in mass-weighted distance, and give 0.09 eV to phonons, so the emission peaks at 1.51 eV. By the forces that set off that motion, the phonons' mean energy is 64 meV, and so the Huang–Rhys factor is 1.3. That makes the band 0.17 eV wide at half its height in the cold, and 0.19 eV at 300 K. The two states' parabolas cross 6.6 eV up, which is the classical barrier to capture without light. Any error in HSE06's gap passes into these energies. Stiff modes rule the phonons' mean energy, so the Huang–Rhys factor is a lower bound. This isn't the light of a transition within Ti's own d or f shells, which wasn't calculated. This hybrid's light, as it's calculated here, wasn't checked against measurement.", "Where Ti has a partly filled d or f shell, its levels are less sure, since its starting structures and spins come from semilocal functionals, and a hybrid too can misplace such a shell."], "on DD-RSH-CAM": ["Our DFT code then relaxed the perfect cell and nine of the defect's structures in DD-RSH-CAM, on the same lattice. The perfect cell's atoms hardly moved. The valence-band top is the perfect cell's highest level, moved by DD-RSH-CAM's step from its k-point to the true top, and the gap of 2.0 eV is DD-RSH-CAM's by our DFT code. DD-RSH-CAM's share of exact exchange falls from 100% at short range to 11% at long range, which is the inverse of the crystal's electronic permittivity, and is half way between at 0.3 Å.", "At each structure's end our DFT code searched for a lower electronic state, with the net spin free. The atoms were held in that search, so it can miss a state that is lower only once they have moved. For the states that count it found none more than 0.03 eV lower.", "With r²SCAN, VASP also relaxed the states that are stable or nearly so in a larger supercell, of 128 atoms whose images lie 12.8 Å apart, and corrected them likewise. That changed their energies by −0.13 eV at +2, −0.18 eV at +1, −0.12 eV at 0 and −0.32 eV at −1. In that cell they and the perfect crystal were last relaxed with four k-points in place of one, which by itself changed their energies by up to 0.10 eV. DD-RSH-CAM wasn't run in that cell, and its energies at those charges are given the same changes. A still larger cell might move a level by up to as much again, either way. Any other charge takes the change of the nearest one that was repeated.", "As the Fermi level rises through the gap, the defect's charge goes from +2 to +1, then 0, then −1. (+2/+1) lies 0.38 eV above the valence-band top and 1.57 eV below the conduction-band bottom. (+1/0) lies 1.35 eV above the valence-band top and 0.60 eV below the conduction-band bottom. (0/−1) lies 1.71 eV above the valence-band top and 0.24 eV below the conduction-band bottom.", "Counting from the valence-band top, the study from r²SCAN's energies, in HSE06's gap of 2.0 eV, has (+2/+1) at 0.42 eV; (+1/0) at 1.35 eV; (0/−1) at 1.74 eV.", "At a charge of +2, with two unpaired electrons and 44% of the atoms' spin on one Ti, it has 4 B at 2.06 to 2.10 Å and 6 P at 2.37 to 2.42 Å. At a charge of +1, with three unpaired electrons and 38% of the atoms' spin on one Ti, it has 4 B at 2.07 Å and 6 P at 2.39 Å. At a charge of 0, it has 4 B at 2.00 to 2.15 Å and 6 P at 2.32 to 2.42 Å. At a charge of −1, with one unpaired electron and 34% of the atoms' spin on one Ti, it has 4 B at 2.01 to 2.11 Å and 6 P at 2.37 to 2.39 Å.", "The defect's own relaxation in DD-RSH-CAM gained 0.00 eV at +4, 0.00 eV at +3, 0.00 eV at +2, 0.00 eV at +1, 0.00 eV at 0, 0.01 eV at −1 and 0.00 eV at −2.", "At a charge of +2 the defect can capture an electron from the conduction-band bottom, which frees 1.57 eV. The atoms then move, by 0.5 amu^½ Å in mass-weighted distance, and give 0.08 eV to phonons, so the emission peaks at 1.50 eV. They relax too little within the cell for the phonons' energy to be told from noise, but by a classical estimate the band is 0.15 eV wide at half its height at 300 K. As it came, that energy is 59 meV, for a Huang–Rhys factor of 1.3, which is only for information. The two states' parabolas cross 7.4 eV up, which is the classical barrier to capture without light. Any error in DD-RSH-CAM's gap passes into these energies. This isn't the light of a transition within Ti's own d or f shells, which wasn't calculated. With so little relaxation the barrier can't be told from noise either. This hybrid's light, as it's calculated here, wasn't checked against measurement.", "Where Ti has a partly filled d or f shell, its levels are less sure, since its starting structures and spins come from semilocal functionals, and a hybrid too can misplace such a shell."]}, "run_times": ["HSE06 single point, with a search for lower states, in our DFT code, 2 runs (54 to 55 atoms): 46 to 77 s each on 8 vCPUs (AMD EPYC).", "HSE06 relaxation, with a search for lower states, in our DFT code, 10 runs (54 to 55 atoms): 23 to 393 s each on 8 vCPUs (AMD EPYC, Intel Xeon).", "HSE06 band edges of the host in our DFT code (2 atoms): 7 s on 16 vCPUs (AMD EPYC).", "DD-RSH-CAM single point, with a search for lower states, in our DFT code, 2 runs (54 to 55 atoms): 85 to 90 s each on 8 vCPUs (AMD EPYC).", "DD-RSH-CAM relaxation, with a search for lower states, in our DFT code, 10 runs (54 to 55 atoms): 27 to 410 s each on 8 vCPUs (AMD EPYC, Intel Xeon).", "DD-RSH-CAM band edges of the host in our DFT code (2 atoms): 8 s on 16 vCPUs (AMD EPYC).", "HSE06 single point of a reference in our DFT code (2 atoms): 21 s on 8 vCPUs (AMD EPYC).", "r²SCAN single point, with a search for lower states, in our DFT code, 5 runs (54 to 55 atoms): 23 to 148 s each on 8 vCPUs (AMD EPYC, Intel Xeon).", "r²SCAN single point of a reference in our DFT code (2 atoms): 5 s on 8 vCPUs (AMD EPYC).", "G₀W₀ of the host in our DFT code (2 atoms): 10 s on 16 vCPUs (AMD EPYC).", "G₀W₀ of a doped supercell in our DFT code (55 atoms): 17 s on 16 vCPUs (AMD EPYC)."]}